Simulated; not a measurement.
{"formula": "Rh2GaP", "space_group": "P2_1/c", "property": "electric field gradients and quadrupole couplings", "method": {"name": "r²SCAN", "program": "dft", "known_error": "In our tests on 74 crystals, 83 quadrupole couplings of various elements lay typically 10% from the measured ones, and within 25% four times in five, though small ones can be far off."}, "notes": ["The gradients are for atoms at rest. Vzz is the tensor's principal value of largest size. A coupling is the size of eQVzz/h, for the isotope's tabulated quadrupole moment Q (Stone, IAEA, INDC(NDS)-0833, 2021). A site's number counts its element's sites in the structure's order."], "caution": "Some of these results are doubtful; see the notes after them.", "values": {"sites": {"Rh1": {"Vzz_1e21_V_per_m2": 3.53, "asymmetry": 0.66}, "Rh2": {"Vzz_1e21_V_per_m2": -6.54, "asymmetry": 0.91}, "Ga": {"Vzz_1e21_V_per_m2": -5.23, "asymmetry": 0.93, "Vzz_axis": "towards a neighbouring Rh", "isotope": "69Ga", "quadrupole_coupling_size_MHz": 21.6, "highest_NQR_line_MHz": 12.3}, "P": {"Vzz_1e21_V_per_m2": -3.1, "asymmetry": 0.9}}}, "structure": {"cell": {"a": 6.94, "b": 6.042, "c": 5.517, "beta": 89.89}, "sites": [["Rh", "4e", 0.0929, 0.2118, 0.4908], ["Rh", "4e", 0.3331, 0.7024, 0.0056], ["Ga", "4e", 0.3855, 0.0999, 0.1956], ["P", "4e", 0.13, 0.5592, 0.3047]], "relaxed_in": "r²SCAN", "starting_structure": "a calculated one from the Alexandria database"}, "ground_state": {"method": "r²SCAN", "program": "dft", "energy_above_hull_meV_per_atom": 17, "magnetic_order": "none"}, "notes_on_the_results": {"notes": ["By Löwdin's projections, Ga's p orbital along the axis of Vzz holds 0.75 electrons, and the two across it 0.66 each on average. These counts move charge from anions to cations, so they compare only between sites with like neighbours, and to about 0.03 electron. In our tests an imbalance of under 0.2 electron followed the gradient poorly.", "At Rh1, Rh2 and P, a coarser mesh of k-points may change the gradient by up to a quarter, or by 0.04 × 10²¹ V/m² where it is small.", "Where the asymmetry is near 1, Vzz's sign and axis say little."]}, "run_times": {"this_property": ["r²SCAN single point with electric field gradients, 2 runs (16 atoms): 20 s (420 k-points) and 22 s (840 k-points) on 16 vCPUs (AMD EPYC).", "r²SCAN single point (16 atoms, 420 k-points): 33 s on 16 vCPUs (AMD EPYC).", "Together these used 20 vCPU-minutes."]}}